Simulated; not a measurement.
{"material": "amorphous SiO₂/largely crystalline HfO₂ with an oxide layer of 50% Hg and 50% Ta", "family": "dipole layers between amorphous silica and largely crystalline hafnia", "design": {"dopant": "Hg", "codopant": "Ta", "share": 50}, "added_cations_1e14_per_cm2": {"Hg": 3.63, "Ta": 3.63}, "method": "Learned potentials made this structure. NEP89 quenched the two films, and PET-MAD relaxed them, and then, with every mass set to 25 u, melted the middle of the stack at 5000 K, held it at 3200 K for 4.5 ps, cooled it to 1400 K in 9 ps and then to 100 K, and relaxed it. r²SCAN at 500 eV (PAW, Γ point, dipole correction) then relaxed it for up to 12 steps, towards 0.12 eV/Å. Atoms tagged 0 stayed where the potentials put them, and those tagged 2 moved as one body. The undoped stacks' and crystalline oxides' values were calculated beforehand in the DFT code, with the same PAW files. A threshold shift is the vacuum step of a blank, which is the same stack with a layer of HfO₂, less this stack's.", "check_against_measurements": "This method missed its check: for six elements, differences between mean shifts were 0.32 V off, where 0.25 was allowed and predicting no change gives 0.44. That supports a large change's direction, and not its size. The other quantities are unchecked. No measured shift was compared for Hg.", "limits": "There is no silicon channel, gate metal or fixed charge, and the layer was put at the interface by hand. The potentials have no explicit long-range electrostatics. PET-MAD's energies favour large dipoles more than r²SCAN's do, so it probably exaggerates differences between layers. The slab's free faces can set its gap. The melt's height is fixed by an assumed volume for each oxide, which the added thickness mostly repeats.", "note": "This is one small glass. Its step scatters from glass to glass by 0.6 to 1.2 V, depending on the layer, so only the mean of many is a prediction. A state's shares are as the DFT code divides it among the atoms, and another division would give other shares.", "zero_of_the_shifts": "The blank only adds HfO₂ to HfO₂, which should shift nothing, yet its vacuum step lies 0.26 ± 0.05 V from that of the stack with no layer, for an unknown cause. So the zero of these shifts is unsure by about that much, and those from the blank were mostly more negative than the measured ones.", "left_out_of_the_mean_because": "the gap was under 0.2 eV", "r2SCAN": {"vacuum_step_hafnia_less_silica_eV": -1.091, "slab_gap_eV": 0.013, "highest_filled_state_shares": {"O": 0.95, "Si": 0.0, "Hf": 0.04, "Ta": 0.01, "Hg": 0.01}, "lowest_empty_state_shares": {"O": 0.95, "Si": 0.0, "Hf": 0.03, "Ta": 0.0, "Hg": 0.01}, "threshold_shift_V": -0.459, "largest_force_left_eV_per_angstrom": 0.112, "dopants": {"Hg": {"effective_coordination_number": 1.93, "oxygen_bond_angstrom": 2.123, "share_of_its_oxygens_on_Si": 0.67, "share_of_its_oxygens_on_Hf": 0.44}, "Ta": {"effective_coordination_number": 5.29, "oxygen_bond_angstrom": 1.961, "share_of_its_oxygens_on_Si": 0.18, "share_of_its_oxygens_on_Hf": 0.77}}, "Si_O_Si_bridges": 41, "oxygens_on_one_Si": 14, "O_O_bonds": 0}, "structure_from_the_learned_potentials": {"cell_angstrom": [10.5, 10.5, 29.0], "elements": "O O Si O O O O O O O Si O O O Si Si O O Si Si O O Si Si O O Si O Si Si O Si Si Si Si Si O Si Si O Si O Si O O O O O Si O O O O O O Si O O O O O O O Si O O Si O O O O O Hf O O Hf O O O O O Hf Hf Hf O Hf O O O O Hf O O O Hf O O Hf Hf O O O O O O O Hf O O O Hf Hf Hf O O O O O O O O Hf O O O Hf Hf Hf O Hf O Hf O O Hf O O O O Hf Hf Hf O O O O O O O O Ta O Ta O O O O Hg Ta O Hg Hg Hg O Ta O", "tags": "0101110100101101000010010111110001110000000001010000111101111101111110002112122122111122222122111122112112122111211221212211211212222112112212211111111111111111111111", "positions_angstrom": [[8.918, 8.432, 8.184], [4.175, 9.132, 12.278], [9.775, 1.052, 6.951], [8.008, 10.377, 9.938], [10.28, 8.987, 10.238], [5.532, 0.467, 10.875], [4.837, 8.443, 7.782], [8.43, 7.136, 10.737], [6.283, 1.078, 8.398], [0.777, 1.049, 6.364], [7.043, 7.644, 11.504], [5.702, 6.305, 5.354], [3.286, 2.379, 12.002], [4.867, 6.397, 9.701], [7.134, 6.383, 6.226], [3.424, 9.217, 13.722], [3.78, 4.45, 5.099], [2.109, 9.531, 5.239], [1.842, 8.138, 6.08], [5.511, 2.351, 7.753], [7.537, 8.511, 12.768], [2.535, 3.349, 7.053], [4.111, 5.93, 5.75], [6.804, 3.441, 11.795], [6.579, 3.515, 7.53], [10.181, 7.564, 12.588], [1.855, 2.425, 11.307], [3.248, 5.729, 11.499], [10.037, 7.523, 10.991], [9.327, 9.822, 9.19], [4.159, 5.885, 7.374], [8.142, 3.76, 7.252], [2.794, 3.078, 8.622], [0.756, 0.515, 13.383], [1.924, 5.282, 10.636], [2.217, 0.648, 17.261], [8.94, 2.442, 6.651], [2.239, 0.499, 5.937], [9.228, 8.556, 6.594], [8.087, 7.658, 5.824], [5.133, 6.892, 8.217], [8.111, 5.044, 6.227], [3.501, 2.99, 5.788], [4.367, 2.756, 8.822], [4.866, 2.257, 6.278], [0.783, 1.495, 12.056], [2.849, 6.98, 5.431], [5.454, 4.187, 11.23], [3.508, 9.333, 8.112], [3.264, 0.193, 7.218], [6.653, 6.576, 7.769], [2.259, 8.384, 7.649], [8.0, 1.066, 15.27], [0.704, 6.402, 10.497], [1.212, 3.989, 11.424], [4.822, 9.519, 10.862], [0.204, 7.961, 6.137], [2.413, 4.595, 9.25], [7.221, 2.324, 10.661], [5.952, 6.531, 12.022], [6.08, 8.539, 10.518], [2.784, 7.852, 14.283], [8.663, 4.085, 8.763], [6.783, 0.943, 9.963], [3.646, 9.568, 9.711], [8.071, 4.356, 12.118], [4.868, 5.688, 11.145], [1.974, 2.127, 9.677], [10.002, 10.056, 13.072], [9.102, 10.183, 6.342], [2.8, 1.732, 5.006], [9.939, 0.973, 8.571], [10.312, 8.123, 23.567], [4.946, 7.169, 16.524], [5.158, 2.146, 15.538], [6.811, 2.875, 23.57], [1.414, 5.456, 20.344], [1.564, 4.169, 23.942], [3.312, 1.4, 22.18], [1.688, 8.422, 19.441], [10.31, 9.375, 21.984], [3.312, 2.874, 23.568], [5.833, 9.109, 16.431], [10.374, 9.751, 19.463], [3.773, 3.575, 18.063], [5.03, 2.094, 17.777], [8.562, 1.73, 23.994], [3.312, 6.651, 22.182], [6.813, 6.65, 22.182], [8.56, 9.418, 23.942], [8.562, 5.538, 22.469], [8.545, 10.338, 20.316], [10.313, 6.653, 22.178], [1.561, 1.728, 23.992], [10.312, 3.895, 19.895], [9.857, 2.746, 16.746], [1.562, 2.987, 19.835], [8.8, 7.98, 16.916], [3.312, 8.124, 23.569], [5.061, 1.728, 23.993], [6.423, 5.46, 18.338], [9.888, 7.851, 18.731], [10.311, 1.401, 22.181], [5.097, 0.027, 20.365], [8.952, 9.997, 17.826], [5.062, 6.978, 23.994], [6.72, 9.628, 19.578], [6.811, 9.374, 21.985], [10.311, 4.125, 21.987], [5.516, 7.936, 20.032], [2.979, 7.958, 16.29], [9.728, 0.716, 16.369], [6.813, 8.123, 23.569], [7.48, 8.724, 15.435], [8.592, 5.978, 17.049], [5.058, 4.169, 23.942], [8.558, 4.17, 23.944], [2.659, 1.853, 16.301], [6.812, 1.401, 22.182], [5.811, 2.601, 19.5], [8.564, 6.978, 23.994], [5.062, 0.288, 22.469], [0.0, 4.895, 18.199], [9.354, 7.022, 14.929], [3.311, 4.124, 21.984], [3.129, 4.265, 19.764], [6.842, 4.249, 19.887], [1.56, 0.288, 22.466], [4.993, 5.254, 20.358], [5.061, 5.538, 22.47], [5.061, 9.418, 23.942], [8.56, 0.289, 22.469], [6.811, 4.123, 21.986], [1.549, 0.153, 20.397], [3.278, 9.674, 19.813], [1.56, 9.419, 23.94], [6.938, 8.172, 18.001], [8.616, 5.227, 20.463], [3.312, 9.373, 21.985], [10.312, 2.874, 23.57], [1.056, 6.657, 18.686], [1.561, 5.539, 22.47], [1.56, 6.978, 23.994], [8.203, 4.034, 15.179], [4.509, 9.582, 14.92], [9.926, 9.32, 15.57], [3.378, 0.728, 18.418], [4.07, 8.677, 18.091], [1.408, 6.923, 16.764], [0.706, 0.609, 17.924], [7.029, 2.597, 15.052], [0.427, 1.275, 14.753], [5.104, 6.808, 18.584], [2.226, 9.748, 16.47], [8.529, 3.269, 18.98], [6.416, 2.7, 13.208], [2.257, 10.348, 13.491], [0.283, 5.515, 14.861], [8.626, 4.121, 17.17], [6.063, 0.143, 17.78], [9.501, 4.089, 10.595], [1.565, 3.47, 15.622], [3.946, 2.112, 13.882], [3.255, 6.152, 18.665], [9.096, 8.585, 13.91], [6.862, 3.067, 17.0]]}, "structure_after_r2SCAN": {"cell_angstrom": [10.5, 10.5, 29.0], "elements": "O O Si O O O O O O O Si O O O Si Si O O Si Si O O Si Si O O Si O Si Si O Si Si Si Si Si O Si Si O Si O Si O O O O O Si O O O O O O Si O O O O O O O Si O O Si O O O O O Hf O O Hf O O O O O Hf Hf Hf O Hf O O O O Hf O O O Hf O O Hf Hf O O O O O O O Hf O O O Hf Hf Hf O O O O O O O O Hf O O O Hf Hf Hf O Hf O Hf O O Hf O O O O Hf Hf Hf O O O O O O O O Ta O Ta O O O O Hg Ta O Hg Hg Hg O Ta O", "tags": "0101110100101101000010010111110001110000000001010000111101111101111110002112122122111122222122111122112112122111211221212211211212222112112212211111111111111111111111", "positions_angstrom": [[8.918, 8.432, 8.184], [4.148, 9.085, 12.217], [9.775, 1.052, 6.951], [8.005, 10.392, 9.94], [10.258, 8.998, 10.237], [5.532, 0.46, 10.888], [4.837, 8.443, 7.782], [8.382, 7.134, 10.692], [6.283, 1.078, 8.398], [0.777, 1.049, 6.364], [6.988, 7.646, 11.436], [5.702, 6.305, 5.354], [3.196, 2.373, 11.934], [4.81, 6.411, 9.689], [7.134, 6.383, 6.226], [3.328, 9.241, 13.604], [3.78, 4.45, 5.099], [2.109, 9.531, 5.239], [1.842, 8.138, 6.08], [5.511, 2.351, 7.753], [7.444, 8.562, 12.679], [2.535, 3.349, 7.053], [4.111, 5.93, 5.75], [6.708, 3.462, 11.739], [6.579, 3.515, 7.53], [10.089, 7.568, 12.57], [1.771, 2.434, 11.236], [3.187, 5.756, 11.493], [9.985, 7.531, 10.961], [9.318, 9.836, 9.181], [4.159, 5.885, 7.374], [8.142, 3.76, 7.252], [2.794, 3.078, 8.622], [0.67, 0.528, 13.266], [1.882, 5.299, 10.611], [2.085, 0.741, 17.137], [8.94, 2.442, 6.651], [2.239, 0.499, 5.937], [9.228, 8.556, 6.594], [8.087, 7.658, 5.824], [5.133, 6.892, 8.217], [8.111, 5.044, 6.227], [3.501, 2.99, 5.788], [4.367, 2.756, 8.822], [4.866, 2.257, 6.278], [0.661, 1.533, 11.964], [2.849, 6.98, 5.431], [5.363, 4.201, 11.181], [3.508, 9.333, 8.112], [3.264, 0.193, 7.218], [6.653, 6.576, 7.769], [2.259, 8.384, 7.649], [7.915, 1.124, 15.131], [0.655, 6.411, 10.48], [1.142, 4.0, 11.37], [4.809, 9.521, 10.823], [0.204, 7.961, 6.137], [2.41, 4.596, 9.25], [7.179, 2.353, 10.625], [5.907, 6.543, 11.992], [6.046, 8.534, 10.431], [2.666, 7.892, 14.182], [8.663, 4.085, 8.763], [6.771, 0.943, 9.961], [3.621, 9.597, 9.699], [7.955, 4.402, 12.078], [4.802, 5.71, 11.128], [1.928, 2.122, 9.623], [9.904, 10.077, 12.992], [9.102, 10.183, 6.342], [2.8, 1.732, 5.006], [9.939, 0.973, 8.571], [10.162, 8.285, 23.422], [4.784, 7.254, 16.404], [5.05, 2.156, 15.469], [6.661, 3.037, 23.425], [1.266, 5.571, 20.2], [1.414, 4.33, 23.796], [3.161, 1.562, 22.035], [1.548, 8.535, 19.307], [10.16, 9.536, 21.839], [3.162, 3.036, 23.422], [5.686, 9.183, 16.318], [10.22, 9.85, 19.347], [3.662, 3.632, 17.971], [4.899, 2.111, 17.627], [8.412, 1.891, 23.849], [3.161, 6.813, 22.037], [6.663, 6.812, 22.036], [8.41, 9.58, 23.797], [8.412, 5.7, 22.324], [8.396, 10.486, 20.184], [10.162, 6.814, 22.033], [1.41, 1.889, 23.847], [10.149, 4.02, 19.779], [9.755, 2.804, 16.644], [1.425, 3.117, 19.688], [8.648, 8.053, 16.827], [3.162, 8.286, 23.424], [4.911, 1.89, 23.848], [6.253, 5.589, 18.203], [9.725, 7.943, 18.639], [10.161, 1.563, 22.036], [4.964, 0.206, 20.214], [8.807, 10.088, 17.721], [4.912, 7.14, 23.849], [6.58, 9.746, 19.477], [6.661, 9.535, 21.84], [10.161, 4.287, 21.842], [5.21, 8.128, 19.928], [2.811, 8.034, 16.169], [9.616, 0.778, 16.242], [6.663, 8.285, 23.424], [7.334, 8.798, 15.341], [8.391, 6.054, 16.965], [4.907, 4.331, 23.797], [8.408, 4.332, 23.799], [2.543, 2.014, 16.261], [6.662, 1.563, 22.037], [5.578, 2.782, 19.382], [8.414, 7.139, 23.849], [4.911, 0.45, 22.324], [-0.17, 4.986, 18.062], [9.209, 7.078, 14.884], [3.161, 4.286, 21.839], [2.991, 4.401, 19.652], [6.71, 4.409, 19.744], [1.41, 0.45, 22.321], [4.843, 5.426, 20.205], [4.911, 5.7, 22.324], [4.911, 9.58, 23.797], [8.41, 0.451, 22.324], [6.661, 4.285, 21.841], [1.417, 0.266, 20.249], [3.172, 9.749, 19.679], [1.41, 9.58, 23.795], [6.763, 8.271, 17.932], [8.466, 5.388, 20.298], [3.162, 9.534, 21.839], [10.162, 3.036, 23.425], [0.888, 6.776, 18.554], [1.411, 5.7, 22.324], [1.41, 7.14, 23.849], [8.092, 4.092, 15.084], [4.372, 9.658, 14.819], [9.785, 9.368, 15.503], [3.251, 0.796, 18.286], [3.928, 8.786, 17.927], [1.204, 7.049, 16.639], [0.584, 0.681, 17.802], [6.924, 2.645, 14.965], [0.383, 1.278, 14.661], [4.931, 6.937, 18.466], [2.097, 9.865, 16.304], [8.374, 3.363, 18.889], [6.297, 2.718, 13.139], [2.163, 10.352, 13.305], [0.163, 5.601, 14.59], [8.533, 4.184, 17.044], [5.931, 0.237, 17.672], [9.436, 4.086, 10.644], [1.406, 3.536, 15.335], [3.838, 2.159, 13.812], [3.086, 6.24, 18.502], [8.971, 8.63, 13.838], [6.759, 3.111, 16.914]]}, "run_times": ["melt and quench of 2 cells with the learned potential PET-MAD, 64 runs (166 atoms): 2,967 to 5,848 s each on 4 vCPUs (AMD EPYC, Intel Xeon).", "r²SCAN relaxation, 120 runs (166 atoms): 178 to 1,209 s each on 16 vCPUs (AMD EPYC, Intel Xeon).", "HSE06 single point, 3 runs (166 atoms): 631 to 930 s each on 16 vCPUs (AMD EPYC, Intel Xeon)."]}